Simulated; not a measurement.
{"formula": "CaNi2Al3", "space_group": "Cmcm", "property": "optical response and colour of a metal", "method": {"name": "r²SCAN", "program": "dft", "known_error": "In our tests on 21 metals, its reflectance near 633 nm missed the measured one by 4 percentage points in the median, but by 19 to 28 in copper, TiN and AuAl₂, and in an earlier test by 38 in VN."}, "notes": ["The spectrum is that of independent particles, without local fields or spin–orbit coupling. The free electrons' damping isn't calculated, but taken as 0.1 eV. The transitions between bands are smeared by 0.1 eV, and their lifetimes, which would smooth peaks and dips, are left out.", "A reflectance is a flat surface's at normal incidence, and the colour is that of its mirror reflection in daylight. They and ε are means over polarisations. The film is free-standing and has that mean ε, and the sunlight is AM1.5G. The sphere is far smaller than the wavelength, and a value for a range is a mean over photon energy. The dip is the lowest clear local minimum from 390 to 750 nm, and its place is only rough.", "The lowest plasmon is taken as the first energy at which ε₁ rises through zero with an ε₂ under 2, or under 5 if that zero is sharp. The strongest peak of energy loss can lie far higher. Over 8 eV ε₁ often grazes zero, so the plasmon can be many eV wide, and another zero could have counted. Its energy hasn't been tested against measurement."], "structure": {"cell": {"a": 9.966, "b": 7.777, "c": 5.102}, "sites": [["Ca", "4c", 0, 0.1537, 0.25], ["Ni", "8e", 0.2973, 0, 0], ["Al", "4c", 0, 0.5545, 0.25], ["Al", "8g", 0.1978, 0.7761, 0.25]], "relaxed_in": "r²SCAN", "starting_structure": "a calculated one from the Alexandria database"}, "values": {"unscreened_plasma_energy_of_free_electrons_eV": 3.93, "least_unscreened_plasma_energy_over_polarisations_eV": 3.58, "polarisation_of_plasmon_and_onset": "along b", "lowest_plasmon_eV": 14.62, "interband_onset_eV": null, "reflectance_percent": {"450 nm": 47, "550 nm": 44, "633 nm": 48, "650 nm": 48}, "permittivity_at_633_nm": {"ε1": 0.42, "ε2": 14}, "dip_in_reflectance": {"wavelength_nm": 550, "reflectance_percent": 44}, "interband_ε2": {"0.5 eV": 68, "0.75 eV": 45, "1 eV": 26, "1.25 eV": 18, "1.5 eV": 14, "2 eV": 13, "3 eV": 14, "5 eV": 6.9}, "colour_CIELAB": {"L*": 73, "a*": 2, "b*": -2, "C*": 3}, "sunlight_absorbed_by_an_opaque_piece_percent": 45, "daylight_through_a_10_nm_film_percent": 33, "width_of_hyperbolic_range_eV": 0.0, "absorption_of_a_small_sphere_in_water_um2_per_um3": {"400 to 700 nm": 17, "700 to 1350 nm": 7.6}, "mean_interband_ε2_from_800_to_2500_nm": 31}, "ground_state": {"method": "r²SCAN", "program": "dft", "energy_above_hull_meV_per_atom": 18, "magnetic_order": "none"}, "notes_on_the_results": {"notes": ["The free electrons' plasma energy is 3.93 eV (4.0 along a, 4.2 along b and 3.6 along c). The plasmon is given for light polarised along b, where the crystal conducts best. With the transitions between bands, the lowest plasmon lies at 14.62 eV, where that polarisation's ε₁ rises through zero and ε₂, with the free electrons' part, is 0.53.", "For light polarised along b, the ε₂ of the transitions between bands is already over 1 at 0.3 eV, the lowest energy that is looked at, so no onset is given. A clear window, in which it stays under 1 just above the plasmon, is looked for only where the plasmon lies under 5 eV.", "At 633 nm, by axis, ε is −1.6 + 15i along a, −2.7 + 14i along b and 5.6 + 11i along c. Depending on the polarisation, it reflects 52% along a, 52% along b and 39% along c, a contrast of 14 points by the unrounded values.", "The absorption of a small sphere of it in water has no strong, clear peak between 0.5 and 5 eV, but rises to 73 μm² per μm³ by 5 eV. The sphere's plasmon needs ε₁ near −3.5 and a small ε₂.", "From 1.27 eV to 3.48 eV, ε₁ is negative for one polarisation and positive for another. But to count as hyperbolic it has to be larger in size than ε₂ in both, and no such range is 0.05 eV wide. Within that stretch it comes nearest at 1.67 eV, where ε is −2.3 + 16i along a, −5.8 + 13i along b and 4.8 + 11i along c."]}, "run_times": {"this_property": ["r²SCAN single point with independent-particle optics (12 atoms, 288 k-points, 144-point k-mesh for the optics, 147 bands, k·p interpolation between the k-points): 1.7 min on 4 vCPUs (AMD EPYC)."]}}